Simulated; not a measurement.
{"fragment": "SiO", "formula": "SiO", "face": "MnP-type RhSi(011)", "about": "Part of a survey of atoms and small clusters of C, B, Si and P, some with N or O, which a precursor or co-reactant might leave in the thermal atomic layer deposition of RhSi on itself. The slab was cut from the crystal at rev-vdW-DF2's lattice (a = 5.570, b = 3.107, c = 6.393 Å), and is 7.0 Å thick, with its lowest 50% of atoms held and Si outermost. In rev-vdW-DF2 it had the lowest surface energy of 38 endings of 9 low-index faces that aren't polar, each in its smallest cell, at chemical potentials midway between those of the film's equilibria with its two neighbouring solids. In rev-vdW-DF2's tests of this slab with Cl, CO and an adatom, a finer k-mesh than the energies' moved an energy of adsorption by up to 0.02 eV (1.2%), and more held layers by 0.05 eV (3.8%), where the percentages are of those energies' mean size. The film is taken to be this form of the crystal, though it may grow in another, or be amorphous.", "method": "Plane-wave PAW DFT. rev-vdW-DF2 made the structures and vibrations, from starts that learned potentials proposed, and r²SCAN+rVV10, optB88-vdW and RPBE are single points on those structures. optB88-vdW is close kin to rev-vdW-DF2, so their agreement shows little, and RPBE has no dispersion, so it binds large fragments too weakly. A star marks what is adsorbed. Each fragment is alone in its cell on a clean face, where a film that grows is crowded and rough. Energies are electronic, with no zero-point energy unless they say so. The slab is Rh48Si48, with its lowest 48 atoms held, in a cell of 1.58 nm² by 22.5 Å, with a dipole correction. Its k-mesh is 2×2 shifted for structures and 2×2 shifted for energies, which are extrapolated from a Gaussian smearing of 0.2 eV. Each energy had a search for lower electronic states. rev-vdW-DF2's also tested for a magnet, and the other methods have spin only where it found one. Free molecules and solids were relaxed in rev-vdW-DF2 too, in cells and meshes of their own, and each method has one cutoff for them and the slab. Atoms count as bonded within 1.22 times the sum of their covalent radii plus 0.1 Å, and hollows of different stacking aren't told apart. Wavenumbers are with the slab held still, so by the reduced mass the stretch of a bond to one of its atoms is too low, by up to about half where that atom is much the lighter.", "search": "The learned potential PET-MAD relaxed 40 starts, which were made by docking it at random sites. It then tried 16 changes to the lowest. Another learned potential relaxed 48 more starts. DFT relaxed 5 of the proposed structures.", "known_errors": ["Against 9 binding energies of H, O and small molecules on Ru, Rh and Ir, derived from measurements, the mean absolute error was 0.33 eV (29% of the mean size) in rev-vdW-DF2, 0.49 (43%) in r²SCAN+rVV10, 0.33 (29%) in optB88-vdW and 0.29 (25%) in RPBE. In rev-vdW-DF2, all of them were too strong. RPBE's error is mostly that of NH₃ and two alkanes, which it binds too weakly or not at all. In rev-vdW-DF2, 7 differences between them of over 0.2 eV (0.61 on average) were 25% off, and 100% had the right sign. So rev-vdW-DF2 missed our pass mark (0.2 eV and 25%, with differences under 50% off and 85% right in sign). Trends between faces are barely tested. No measured case had a halogen, a precursor or a large ligand, or was on Mo or a compound.", "No measured case had B, Si, P, a bare cluster or a C–C scission, and the error in an energy of formation grows with each atom.", "A random 75 early fragments were searched again, about three times as hard and from another seed. In rev-vdW-DF2 that found a state over 0.1 eV lower (3% of a mean formation energy) in 6 of them, by at most 0.8 eV. The larger ones among them had had about 50 to 65 starts on PET-MAD, where later ones have 112."], "adsorption_energy_eV": {"reaction": "SiO(g) → SiO*", "rev-vdW-DF2": -2.99, "r²SCAN+rVV10": -3.37, "optB88-vdW": -2.93, "RPBE": -2.41, "range": "0.96 eV, 33% of their mean size (0.44 eV without RPBE)", "signs": "agree"}, "formation_energy_eV": {"reaction": "H2O(g) + SiH4(g) → SiO* + 3 H2(g)", "rev-vdW-DF2": -1.68, "r²SCAN+rVV10": -1.61, "optB88-vdW": -1.7, "RPBE": -1.06, "range": "0.64 eV, 42% of their mean size (0.09 eV without RPBE)", "signs": "agree"}, "desorption": {"about": "Whole, by detailed balance with an ideal gas, assuming that every collision sticks with no barrier, on 15 sites a nm². It may react sooner. The adsorbate's atoms vibrate harmonically on a rigid slab, with imaginary modes and those under 50 cm⁻¹ raised to that, which understates the entropy of what is loosely bound.", "°C": [200, 300, 400], "rev-vdW-DF2_zero_point_change_on_adsorbing_eV": 0.05, "free_energy_of_adsorption_at_10_Pa_eV": {"rev-vdW-DF2": [-1.74, -1.49, -1.24], "r²SCAN+rVV10": [-2.12, -1.86, -1.62], "optB88-vdW": [-1.68, -1.43, -1.18], "RPBE": [-1.16, -0.91, -0.66]}, "log10_rate_constant_per_s": {"rev-vdW-DF2": [-14.5, -9.1, -5.3], "r²SCAN+rVV10": [-18.5, -12.4, -8.1], "optB88-vdW": [-13.8, -8.5, -4.8], "RPBE": [-8.3, -4.0, -1.0], "range": [10.2, 8.4, 7.1], "range_without_RPBE": [4.7, 3.9, 3.3]}}, "in_rev-vdW-DF2": {"bonded": "O to 1 Si; Si to 2 Rh and 1 Si", "bonds_to_the_slab_Å": {"O1–Si(s)": [1.72], "Si2–Rh(s)": [2.38, 2.41], "Si2–Si(s)": [2.63]}, "own_bonds_Å": {"O1–Si2": 1.68}, "bader_charge_e": -0.36, "bader_charges_e": {"O1": -1.6, "Si2": 1.24}, "work_function_eV": {"clean": 4.84, "with_it": 4.92}, "d_band_centre_of_the_bonded_atoms_when_clean_eV": -2.06, "largest_move_of_a_slab_atom_Å": 0.24, "wavenumbers_cm-1": "133 211 233 246 536 725", "poses_and_their_eV_above_it_on_the_structures_mesh": [["O to 1 Si; Si to 2 Rh and 1 Si", 0.0], ["O to 1 Si; Si to 3 Rh and 2 Si", 0.14], ["O to 1 Si; Si to 2 Rh and 1 Si", 0.18], ["O to 1 Si; Si to 2 Rh and 1 Si", 0.39]], "structure_Å": "O1 0.00 0.00 1.72; Si2 1.60 0.33 1.30; Si(s) -0.80 0.26 0.23; Rh(s) 1.17 1.50 -0.76; Rh(s) 3.17 -0.46 -0.30"}, "run_times": ["a search for a fragment's poses with the learned potential PET-MAD (98 atoms): 173 s on 16 vCPUs (AMD EPYC).", "relaxations with a learned potential, and not DFT (98 atoms): 11 s on one shared H100.", "rev-vdW-DF2 relaxation of a slab, 6 runs (96 to 98 atoms): 34 to 248 s each on 16 vCPUs (AMD EPYC, Intel Xeon).", "rev-vdW-DF2 single point on a slab, with a search for lower electronic states, 3 runs (96 to 98 atoms): 20 to 406 s each on 16 vCPUs (AMD EPYC, Intel Xeon).", "r²SCAN+rVV10 single point on a slab, with a search for lower electronic states, 2 runs (96 to 98 atoms): 98 to 262 s each on 16 vCPUs (AMD EPYC, Intel Xeon).", "optB88-vdW single point on a slab, with a search for lower electronic states, 2 runs (96 to 98 atoms): 34 to 61 s each on 16 vCPUs (AMD EPYC, Intel Xeon).", "RPBE single point on a slab, with a search for lower electronic states, 2 runs (96 to 98 atoms): 19 to 41 s each on 16 vCPUs (AMD EPYC, Intel Xeon).", "rev-vdW-DF2 force constants of an adsorbate by finite differences in the DFT code (98 atoms): 331 s on 16 vCPUs (Intel Xeon)."]}